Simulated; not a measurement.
{"formula": "Rb4Cu3Cl10", "space_group": "I4/mmm", "property": "relaxed structure and formation energy", "method": {"name": "r²SCAN+rVV10", "program": "dft", "known_error": "On compounds with a large volume per atom in our tests, it missed measured formation enthalpies by 0.06 eV per atom and volumes by 1.7% on average. Its competing phases and elements may have used any of our builds. Put on one zero, their energies agreed within 0.13 meV per atom in nine of ten, but about one magnetic run in fifty ended in another state."}, "notes": ["A learned potential took the relaxation's first steps, and DFT finished it. No distortion of lower symmetry was looked for, except any that an order of spins or orbitals brings, so the crystal may be unstable against one.", "The hull is built from a list of measured and predicted phases of these elements, in the same method. Most of those were relaxed by a learned potential and then loosely by DFT, which in a few left the potential's cell as it was.", "In our tests the cohesive energies of 22 transition metals missed by 0.4 eV per atom on average, and a compound carries its elements' errors in proportion.", "The states at the Fermi level are averaged over about 0.1 eV.", "A label such as Rb1 counts that element's sites, in the structure's order.", "The formation energy is relative to bcc Rb, fcc Cu and Cl₂ molecules.", "Our list of phases has no other structure of this formula, so none was compared.", "Without a U, r²SCAN+rVV10 can turn an insulating oxide or halide with moments into a metal.", "r²SCAN+rVV10 can give a metal moments that are too large, or that the real one lacks, and can choose the wrong order."], "caution": "Some of these results are doubtful; see the notes after them.", "structure": {"cell": {"a": 4.837, "c": 34.873}, "sites": [["Rb", "4e", 0, 0, 0.2997], ["Rb", "4e", 0, 0, 0.4323], ["Cu", "2a", 0, 0, 0], ["Cu", "4e", 0, 0, 0.1378], ["Cl", "4c", 0, 0.5, 0], ["Cl", "4e", 0, 0, 0.0688], ["Cl", "4e", 0, 0, 0.2062], ["Cl", "8g", 0, 0.5, 0.1359]], "relaxed_in": "r²SCAN+rVV10", "before_relaxation": {"source": "a calculated one from the Alexandria database", "space_group": "I4/mmm", "cell": {"a": 4.915, "c": 35.74}, "sites": [["Rb", "4e", 0, 0, 0.2996], ["Rb", "4e", 0, 0, 0.4324], ["Cu", "2a", 0, 0, 0], ["Cu", "4e", 0, 0, 0.1374], ["Cl", "4c", 0, 0.5, 0], ["Cl", "4e", 0, 0, 0.0679], ["Cl", "4e", 0, 0, 0.2055], ["Cl", "8g", 0, 0.5, 0.1356]]}}, "values": {"formation_energy_eV_per_atom": -1.536, "energy_above_hull_meV_per_atom": 15, "cohesive_energy_eV_per_atom": 3.23, "band_gap_eV": 0.0, "states_at_fermi_level_per_eV_per_atom": 0.23, "unenhanced_sommerfeld_coefficient_mJ_per_K2_per_mol_of_atoms": 0.53, "density_g_per_cm3": 3.61, "volume_Å3_per_atom": 24.0, "magnetic_order": "ferrimagnetic", "kind_of_order_is_decided_in_this_method": false, "net_moment_μB_per_formula_unit": 0.92, "dimensions_of_bonding": 3, "is_polar": false, "nearest_neighbours_Å": {"Cu–Cl": 2.38, "Rb–Cl": 3.26}, "neighbours": {"Rb1": "9 Cl (1 at 3.26, 4 at 3.30 and 4 at 3.43 Å)", "Rb2": "12 Cl (4 at 3.38, 4 at 3.39 and 4 at 3.42 Å) [RbCl₁₂ cuboctahedron]", "Cu1 and Cu2": "6 Cl at 2.38 to 2.42 Å [CuCl₆ octahedron]", "Cl1, Cl2 and Cl4": "2 Cu at 2.40 to 2.42 Å (177 to 180° apart) and 4 Rb at 3.30 to 3.42 Å", "Cl3": "1 Cu at 2.38 Å and 5 Rb (1 at 3.26 and 4 at 3.43 Å)"}, "lowest_mixture_of_other_formulas": [{"formula": "RbCuCl3", "space_group": "I4/mcm", "share_of_atoms": 0.588, "formation_energy_eV_per_atom": -1.451, "structure_is_from": "the Materials Project"}, {"formula": "Rb2CuCl4", "space_group": "Cmce", "share_of_atoms": 0.412, "formation_energy_eV_per_atom": -1.693, "structure_is_from": "the Materials Project"}], "energy_above_that_mixture_meV_per_atom": 15}, "notes_on_the_results": {"notes": ["Through its 6 Cl, Cu1 shares corners with 6 Cu (Cu–Cl–Cu 180°). Through its 6 Cl, Cu2 shares corners with 5 Cu (Cu–Cl–Cu 177 to 180°). That count leaves out Rb.", "The relaxed crystal is itself among the listed phases, one from Alexandria.", "The magnetic order is undecided, since the lowest states are too close to rank with confidence.", "Its electrons could fill whole bands, but these overlap the next by at least 1.66 eV."]}, "run_times": {"relaxation_and_ground_state": ["The learned potential PET-MAD, first guess at the structure, which DFT may not use (17 atoms): 13 s on 4 vCPUs (AMD EPYC).", "r²SCAN+rVV10 single point, 15 runs: from 9 s (17 atoms, 49 k-points, light settings) to 2.0 min (34 atoms, 36 k-points, spin-polarised, light settings) on 4 vCPUs, summing to 12 min.", "r²SCAN+rVV10 single point (34 atoms, 36 k-points, spin-polarised, light settings): 45 s on 16 vCPUs (Intel Xeon).", "r²SCAN+rVV10 relaxation, 2 runs (17 atoms, 128 k-points, spin-polarised): 1.7 min (5 steps) and 2.2 min (4 steps) on 4 vCPUs (Intel Xeon 6975P-C).", "r²SCAN+rVV10 relaxation (17 atoms, 128 k-points, spin-polarised, 4 steps): 22 min on 16 vCPUs (Intel Xeon).", "r²SCAN+rVV10 single point (17 atoms, 200 k-points, spin-polarised): 7.0 min on 16 vCPUs (Intel Xeon).", "r²SCAN+rVV10 single point with band energies (17 atoms, 200 k-points, bands at 76 k-points, spin-polarised): 64 s on 16 vCPUs (Intel Xeon).", "Together these used 9.3 vCPU-hours."]}}